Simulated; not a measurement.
{"formula": "SrCu8P4", "space_group": "I4/m", "property": "optical response and colour of a metal", "method": {"name": "r²SCAN", "program": "dft", "known_error": "In our tests on 21 metals, its reflectance near 633 nm missed the measured one by 4 percentage points in the median, but by 19 to 28 in copper, TiN and AuAl₂, and in an earlier test by 38 in VN."}, "notes": ["The spectrum is that of independent particles, without local fields or spin–orbit coupling. The free electrons' damping isn't calculated, but taken as 0.1 eV. The transitions between bands are smeared by 0.1 eV, and their lifetimes, which would smooth peaks and dips, are left out.", "A reflectance is a flat surface's at normal incidence, and the colour is that of its mirror reflection in daylight. They and ε are means over polarisations. The film is free-standing and has that mean ε, and the sunlight is AM1.5G. The sphere is far smaller than the wavelength, and a value for a range is a mean over photon energy. The dip is the lowest clear local minimum from 390 to 750 nm, and its place is only rough.", "r²SCAN puts the filled d bands of Cu too high, so any transitions from them begin too low, in a true metal by some tenths of an eV.", "The lowest plasmon is taken as the first energy at which ε₁ rises through zero with an ε₂ under 2, or under 5 if that zero is sharp. The strongest peak of energy loss can lie far higher. Over 8 eV ε₁ often grazes zero, so the plasmon can be many eV wide, and another zero could have counted. Its energy hasn't been tested against measurement."], "values": {"unscreened_plasma_energy_of_free_electrons_eV": 3.5, "least_unscreened_plasma_energy_over_polarisations_eV": 2.81, "polarisation_of_plasmon_and_onset": "along c", "lowest_plasmon_eV": 16.27, "interband_onset_eV": null, "reflectance_percent": {"450 nm": 42, "550 nm": 41, "633 nm": 38, "650 nm": 38}, "permittivity_at_633_nm": {"ε1": 7.4, "ε2": 11}, "dip_in_reflectance": {"wavelength_nm": 650, "reflectance_percent": 38}, "interband_ε2": {"0.5 eV": 30, "0.75 eV": 11, "1 eV": 7.8, "1.25 eV": 10, "1.5 eV": 13, "2 eV": 11, "3 eV": 14, "5 eV": 6.8}, "colour_CIELAB": {"L*": 70, "a*": -3, "b*": -1, "C*": 3}, "sunlight_absorbed_by_an_opaque_piece_percent": 55, "daylight_through_a_10_nm_film_percent": 33, "width_of_hyperbolic_range_eV": 0.0, "absorption_of_a_small_sphere_in_water_um2_per_um3": {"400 to 700 nm": 13, "700 to 1350 nm": 8.4}, "mean_interband_ε2_from_800_to_2500_nm": 12}, "structure": {"cell": {"a": 10.079, "c": 3.804}, "sites": [["Sr", "2a", 0, 0, 0], ["Cu", "8h", 0.0152, 0.3659, 0], ["Cu", "8h", 0.2282, 0.662, 0], ["P", "8h", 0.2376, 0.4265, 0]], "relaxed_in": "r²SCAN", "starting_structure": "a calculated one, made by putting other elements into a structure from the Materials Project or the Crystallography Open Database and relaxing it with the learned potential PET-OMat"}, "ground_state": {"method": "r²SCAN", "program": "dft", "energy_above_hull_meV_per_atom": 3, "magnetic_order": "none"}, "notes_on_the_results": {"notes": ["The free electrons' plasma energy is 3.50 eV (2.8 across c and 4.6 along c). The plasmon is given for light polarised along c, where the crystal conducts best. That polarisation's ε₁ first rises through zero at 1.24 eV, but with an ε₂ of 5.4 that is too damped to count as a plasmon. The lowest zero that is sharp, or has little loss, is the plasmon at 16.27 eV.", "Up to 8 eV, the mean ε₂ of the transitions between bands has a local peak of 14 at 3.0 eV. For light polarised along c, the ε₂ of the transitions between bands is already over 1 at 0.3 eV, the lowest energy that is looked at, so no onset is given. A clear window, in which it stays under 1 just above the plasmon, is looked for only where the plasmon lies under 5 eV.", "At 633 nm, depending on the polarisation, it reflects 40% across c and 34% along c, a contrast of 6 points.", "Between 0.5 and 5 eV, a small sphere of it in water absorbs with its most prominent peak at 1.14 eV, where its cross-section for each volume is 12 μm² per μm³ and ε is −3.4 + 4.9i for the polarisation that absorbs most. By 5 eV that cross-section has risen further, to 63. The sphere's plasmon needs ε₁ near −3.5 and a small ε₂.", "From 4.89 eV to 6.36 eV, ε₁ is negative for one polarisation and positive for another, and that is the widest of several such stretches. But to count as hyperbolic it has to be larger in size than ε₂ in both, and no such range is 0.05 eV wide. Within that stretch it comes nearest at 5.20 eV, where ε is 0.66 + 6.7i across c and −0.94 + 6.7i along c."]}, "run_times": {"this_property": ["r²SCAN single point with independent-particle optics (13 atoms, 324 k-points, 162-point k-mesh for the optics, 157 bands, k·p interpolation between the k-points): 93 s on 4 vCPUs (AMD EPYC)."]}}